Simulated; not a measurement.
{"formula": "Cs3LaPm2S6", "space_group": "C2/m", "property": "Bader charges", "method": {"name": "r²SCAN+rVV10, with Bader's analysis of the density", "program": "our DFT code", "known_error": "In our tests on ten compounds of lanthanides with 4f in the core, our DFT code's charge on the lanthanide was 0.03 to 0.08 e higher than VASP's, and no other element's differed by more."}, "notes": ["A Bader charge is not an oxidation state: in a salt it's usually smaller, and in an alloy it also counts how the atoms share the space.", "Our own script averages the atoms' charges, and gives any maximum of the density on a bond between two like atoms of a non-metal or metalloid to those atoms.", "The remaining notes are on the crystal's structure and ground state.", "Pm is calculated as trivalent, with its 4f electrons held in the core, so their moment and levels are left out. Its PAW file is pslibrary's, regenerated with an added f projector that was set by agreement with VASP.", "The gap in r²SCAN+rVV10 is usually too narrow, but the 4f levels that are left out, above all Pr's and Tb's, can really lie inside a wide gap, and make the real one narrower still."], "values": {"mean_charges_e": {"Cs": 0.79, "La": 1.93, "Pm": 1.96, "S": -1.37}, "mean_basin_volumes_Å3": {"Cs": 36.7, "La": 21.4, "Pm": 18.9, "S": 33.8}}, "structure": {"cell": {"a": 7.309, "b": 12.659, "c": 8.404, "beta": 106.85}, "sites": [["Cs", "2a", 0, 0, 0], ["Cs", "4g", 0, 0.3341, 0], ["La", "2d", 0, 0.5, 0.5], ["Pm", "4h", 0, 0.1667, 0.5], ["S", "4i", 0.2234, 0, 0.6878], ["S", "8j", 0.2324, 0.3304, 0.6882]], "relaxed_in": "r²SCAN+rVV10", "starting_structure": "a calculated one from the Alexandria database"}, "ground_state": {"method": "r²SCAN+rVV10", "program": "our DFT code", "energy_above_hull_meV_per_atom": 3, "magnetic_order_without_4f_moments": "none"}, "run_times": {"this_property": ["Our DFT code, r²SCAN+rVV10 single point with Bader charges (12 atoms, 100 k-points): 16 s on 16 vCPUs (Intel Xeon)."]}}